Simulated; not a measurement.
{"fragment": "Cl2", "formula": "Cl2", "face": "Mo(321)", "about": "Part of a network of reactions for the thermal atomic layer deposition of Mo on itself. The slab was cut from the crystal at rev-vdW-DF2's lattice (a = 3.149 Å), and is 8.2 Å thick, with its lowest 45% of atoms held. It has narrow (110) terraces, between close-packed steps. In rev-vdW-DF2's tests of this slab with Cl, CO and an adatom, a finer k-mesh than the energies' moved an energy of adsorption by up to 0.02 eV (0.9%), a wider cell (where the site was the same) by 0.010 eV (0.5%), and more held layers by 0.007 eV (0.4%), where the percentages are of those energies' mean size.", "method": "Plane-wave PAW DFT. rev-vdW-DF2 made the structures and vibrations, from starts that learned potentials proposed, and r²SCAN+rVV10, optB88-vdW and RPBE are single points on those structures. optB88-vdW is close kin to rev-vdW-DF2, so their agreement shows little, and RPBE has no dispersion, so it binds large fragments too weakly. A star marks what is adsorbed. Each fragment is alone in its cell on a clean face, where a film that grows is crowded and rough. Energies are electronic, with no zero-point energy unless they say so. The slab is Mo66, with its lowest 30 atoms held, in a cell of 1.11 nm² by 22.5 Å, with a dipole correction. Its k-mesh is 2×2 shifted for structures and 3×3 for energies, which are extrapolated from a Gaussian smearing of 0.2 eV. Each energy had a search for lower electronic states. rev-vdW-DF2's also tested for a magnet, and the other methods have spin only where it found one. Free molecules and solids were relaxed in rev-vdW-DF2 too, in cells and meshes of their own, and each method has one cutoff for them and the slab. Atoms count as bonded within 1.22 times the sum of their covalent radii plus 0.1 Å, and hollows of different stacking aren't told apart. Wavenumbers are with the slab held still, so by the reduced mass the stretch of a bond to one of its atoms is too low, by up to about half where that atom is much the lighter.", "search": "The learned potential PET-MAD relaxed 40 starts, which were made by docking it at random sites. Another learned potential relaxed 48 more starts. DFT relaxed 2 of the proposed structures.", "known_errors": ["Against 9 binding energies of H, O and small molecules on Ru, Rh and Ir, derived from measurements, the mean absolute error was 0.33 eV (29% of the mean size) in rev-vdW-DF2, 0.49 (43%) in r²SCAN+rVV10, 0.33 (29%) in optB88-vdW and 0.29 (25%) in RPBE. In rev-vdW-DF2, all of them were too strong. RPBE's error is mostly that of NH₃ and two alkanes, which it binds too weakly or not at all. In rev-vdW-DF2, 7 differences between them of over 0.2 eV (0.61 on average) were 25% off, and 100% had the right sign. So rev-vdW-DF2 missed our pass mark (0.2 eV and 25%, with differences under 50% off and 85% right in sign). Trends between faces are barely tested. No measured case had a halogen, a precursor or a large ligand, or was on Mo or a compound.", "A random 75 early fragments were searched again, about three times as hard and from another seed. In rev-vdW-DF2 that found a state over 0.1 eV lower (3% of a mean formation energy) in 6 of them, by at most 0.8 eV. The larger ones among them had had about 50 to 65 starts on PET-MAD, where later ones have 112."], "first_starts_that_became_something_else_on_PET-MAD": {"2 Cl*": 40}, "outcome": "No minimum was found in which it stays whole. In rev-vdW-DF2 the lowest of its starts relaxed to 2 Cl*.", "run_times": ["a search for a fragment's poses with the learned potential PET-MAD (68 atoms): 133 s on 16 vCPUs (AMD EPYC).", "relaxations with a learned potential, and not DFT (68 atoms): 5 s on one shared H100.", "rev-vdW-DF2 relaxation of a slab, 3 runs (66 to 68 atoms): 29 to 99 s each on 16 vCPUs (AMD EPYC).", "rev-vdW-DF2 single point on a slab, with a search for lower electronic states, 2 runs (66 atoms): 15 to 253 s each on 16 vCPUs (AMD EPYC).", "r²SCAN+rVV10 single point on a slab, with a search for lower electronic states (66 atoms): 109 s on 16 vCPUs (AMD EPYC).", "optB88-vdW single point on a slab, with a search for lower electronic states (66 atoms): 31 s on 16 vCPUs (AMD EPYC).", "RPBE single point on a slab, with a search for lower electronic states (66 atoms): 29 s on 16 vCPUs (AMD EPYC)."]}